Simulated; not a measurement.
{"formula": "CuN3", "space_group": "I4_1/amd", "property": "the electronic and static permittivities, Born charges and optical vibrations at Γ", "method": {"name": "the dielectric response, starting from the crystal as relaxed in r²SCAN+D3", "program": "our DFT code", "run_in": "r²SCAN+D3", "as_run": ["Our DFT code calculated the response to a field and the vibrations at Γ by perturbation theory in r²SCAN+D3, for the relaxed crystal."], "by_quantity": ["birefringence: r²SCAN+D3, of the electrons alone, at long wavelengths; in size", "refractive index: r²SCAN+D3, of the electrons alone, at long wavelengths"], "in_general": "Perturbation theory gives the electronic permittivity and, except in most magnets, the Born charges. Where it can't take the ground state's functional, another stands in. Harmonic vibrations give the ions' part. Against measurements, r²SCAN's electronic permittivity was typically 5% off (HSE06's 2%), at worst 31% high or 66% low, and the top frequency 3%. Across 120 crystals, r²SCAN's static permittivity was typically 4% off below 20, and 21% above. Our DFT code gives the electrons' response and force constants. A repeat uses VASP. Our own scripts take slopes where runs give only forces or Berry phases, impose symmetry and sum rules, find the modes, and apply Gonze and Lee's formulas.", "caveats": ["In our tests r²SCAN's ε∞ was 7% above measurement in GaAs, but 29% in Cu₂O, whose band edge has d states."]}, "notes": ["Our DFT code calculated the response to a field and the vibrations at Γ by perturbation theory in r²SCAN+D3, for the relaxed crystal."], "caution": "Some of these results are doubtful; see the notes after them.", "structure": {"origin_choice": 2, "cell": {"a": 8.06, "c": 5.794}, "sites": [["Cu", "8c", 0, 0, 0], ["N", "8d", 0, 0, 0.5], ["N", "16h", 0, 0.0619, 0.6839]], "relaxed_in": "r²SCAN+D3", "starting_structure": "a measured one from the Crystallography Open Database"}, "values": {"electronic_permittivity": 6.25, "static_permittivity": null, "refractive_index": 2.5, "birefringence": 0.974, "lowest_optical_vibration_at_Γ_in_cm⁻¹": -135, "highest_vibration_at_Γ_without_the_longitudinal_shift_in_cm⁻¹": 2157, "highest_vibration_at_Γ_with_the_longitudinal_shift_in_cm⁻¹": 2224}, "notes_on_the_results": {"notes": ["Electronic permittivity ε∞, with the ions held: 4.55 in the plane of a and b and 9.66 along c, with a mean of 6.25. Well below the gap and above the vibrations, the mean gives a refractive index of 2.500, and the birefringence is 0.974, with the higher index for a field along c. In r²SCAN+D3, whose gaps are usually too narrow, the least direct gap is only 1.19 eV, so the index and the figures that follow from it may be too large. In our tests r²SCAN's ε∞ was 7% above measurement in GaAs, but 29% in Cu₂O, whose band edge has d states.", "Born charges in e, as means over directions: Cu +1.00 (principal values +0.01, +1.30 and +1.68), N1 +1.61 (principal values −0.50, −0.29 and +5.62), N2 −1.30 (principal values −3.33, −0.47 and −0.11).", "The static permittivity is too unsure to count as a result. A vibration at Γ is imaginary, at 135i cm⁻¹, so in r²SCAN+D3 the crystal would distort, unless zero-point motion or heat holds it. The ions' response holds only at a minimum. Moving the atoms along the vibration at 135i cm⁻¹ would lower the space group to I-42d. From the electrons and the real vibrations alone, the static permittivity would be 5.41 in the plane of a and b and 11.4 along c, with a mean of 7.41.", "Optical vibrations at Γ, without the longitudinal shift, run from 135i to 2157 cm⁻¹, and number 45. Other imaginary ones lie at 99i, 72i and 52i cm⁻¹. The lowest one's kinetic energy is 78% N and 22% Cu, and the highest one's 100% N. With the field that a long polar wave brings, the highest frequency in any direction is 2224 cm⁻¹.", "By site, the lowest vibration's kinetic energy is 60% N2, 22% Cu and 18% N1."], "on_the_method": {"caveats": ["In r²SCAN+D3, whose gaps are usually too narrow, the least direct gap is only 1.19 eV, so the index and the figures that follow from it may be too large.", "The static permittivity is too unsure to count as a result. A vibration at Γ is imaginary, at 135i cm⁻¹, so in r²SCAN+D3 the crystal would distort, unless zero-point motion or heat holds it.", "Other imaginary ones lie at 99i, 72i and 52i cm⁻¹."]}}, "run_times": {"this_calculation": ["Our DFT code, r²SCAN+D3 DFPT Γ-point phonons, permittivity and Born charges with their ground state (16 atoms, 160 k-points, 768-point k-mesh for the field's response in a reduced basis): 10 min on 16 vCPUs (AMD EPYC)."]}}